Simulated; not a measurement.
{"step": "In–H → bare In + H in a nearby bond, in a cell of charge +1", "site": "a dangling bond on In, backed by two P and one O", "place": "0.4 Å into the InP from interface 2, the lower cation-terminated (001) face of InP under Al₂O₃", "stack": "Al₂O₃ on In-terminated InP(001)", "series": ["H that leaves one passivated site, to end in a nearby bond (at H122, a dangling bond on In, backed by two P and one O) in a stack of Al₂O₃ on In-terminated InP(001), by the charge", "the step X–H → bare X + H in a nearby bond, in a cell of charge +1 (X is the site's own atom), at the dangling bonds in a stack of Al₂O₃ on In-terminated InP(001)"], "model": "The clean cell has 262 atoms and is 11.8 × 11.8 Å in the plane. It repeats 19 Å of InP and 13 Å of amorphous Al₂O₃, with no vacuum. The cell is a periodic stack of 19 Å of InP(001), at its own r²SCAN lattice in the plane, and 13 Å of amorphous Al₂O₃, of about 3.2 g/cm³. The channel's two faces have 34 In–O and 2 In–H bonds. The film has just enough oxygen to close every shell. The learned potentials NEP89 and PET-MAD melted the film and cooled it over about 140 ps, with restraints that kept the faces' chosen bonds, the layers and a small dipole, and kept it from crystallising. It was chosen from several such quenches for a clean gap and a weak field in the channel, in r²SCAN, as Al₂O₃ on cation-terminated In₀.₅Ga₀.₅As(001), whose elements were then changed. r²SCAN made and undid 12 defects in it, to let it settle, and relaxed its atoms and its period. A real interface has many local structures, and this is only one model. The disorder of so small a cell leaves a built-in field of about 0.5 V/nm in the film, in HSE06, which shifts its levels with depth.", "method": "Plane-wave PAW DFT in our DFT code, with waves that fade out about a cutoff of 510 eV and end at 561, the one k-point (¼, ¼, ¼) and 0.01 eV of Gaussian smearing. A model of springs sketched routes for this step, with its possible partners and the sides from which they meet. A learned potential followed those, and proposed 4 routes. The meta-GGA r²SCAN took a single point at each one's top, and relaxed the ends of each, with all atoms free in a fixed lattice. It ran a climbing-image nudged elastic band of five inner images on 1 of them. The screened hybrid HSE06 then relaxed that route's ends and band again. The values in the double range-separated hybrid HISS are single points on HSE06's structures. A charge's periodic images are removed by this study's own solution of Komsa and Pasquarello's model for layered dielectrics. A band edge is the bulk's in the same functional, lined up by the potential in its layer. Every functional's start, top and end were solved with a search for lower electronic states. This is one step at one site of one model, and another mechanism can be lower. The energies have no vibrations, tunnelling or temperature.", "known_errors": "Against 10 measured activation energies of H₂'s reaction with dangling bonds and of the H's loss, with zero-point terms, HSE06 was 0.35 eV off on average (16% of their size). That missed our marks, but beat predicting no change between like cases. The others' mean misses were: HISS 0.36 eV (17%), r²SCAN 0.39 eV (18%). At the Si and Ge of a channel, its barriers counted from H₂ in the gas were on average 0.33 eV too low (21%), and its energies to free an H atom 0.48 eV too high (18%). Some of the measured barriers count from H₂ dissolved in the oxide, which could move that first error by 0.1 eV (6%) either way. Those are all in Si, SiGe, SiC or SiO₂, and no other material's, passivant's or step's energy was checked. This stack's HSE06 barrier for electrons from the valence edge of InP into amorphous Al₂O₃, as a mean over its interfaces, is 0.16 eV (4%) over the median of 2 laboratories' measurements, which span 0.6 eV. In 162 cases drawn at random, a wider search from another seed found a top over 0.1 eV lower in r²SCAN for 11, by up to 1.05 eV (65% of its barrier). In 124 cases, VASP's r²SCAN barrier on the same structures differed by 0.01 eV on average (0.9%).", "notes": ["In HSE06 In2 doesn't end bare, but bonded to O121 too.", "In HSE06 and r²SCAN H263 ends on P10 alone, and not midway in a bond.", "In r²SCAN another route's end, with the products placed otherwise, lies 0.66 eV under this one's, so the barrier from there is that much higher.", "The two paths differ in whether In1–O121 changes, so some of the functionals' spread may come from that.", "In HSE06, HISS and r²SCAN the start has a hole in the stack's own bands, or on atoms further from the site. Its energy then may depend on this thin cell, so no barrier or reaction energy uses it."], "conventions": "The reaction energy is the end's less the start's. Each is this route's own local minimum, with the reactants or the products side by side, and their lowest form can lie well under it. Atoms keep their numbers in the clean stack, but for added ones and the site's own H, which follow those, and z runs across the layers. Each near atom is given in one periodic image, so a bond may cross the cell's edge. An IAO charge is an atom's charge in our DFT code's intrinsic atomic orbitals. This thin cell's gap is wider than the bulk's, so it can hold a carrier on atoms that it would leave in a thick layer.", "bonds_in_HSE06": {"broken": ["In1–O121", "In2–P10", "In2–H263"], "formed": ["In2–O121", "P10–H263"]}, "reverse_barrier_eV": {"HSE06": 0.6, "HISS": 0.8, "r²SCAN": 0.46}, "eV over the neutral passivated site alone and a hole at the valence edge of InP": {"top": {"HSE06": 0.37, "HISS": 0.4, "r²SCAN": 0.51}, "end": {"HSE06": -0.23, "HISS": -0.4, "r²SCAN": 0.04}}, "paths": {"HSE06": {"distance_along_it_angstrom": [0.0, 0.5, 1.03, 1.72, 2.26, 3.02, 3.4], "uncorrected_energy_eV": [0.0, 0.09, -0.07, -0.12, -0.13, -0.54, -0.56], "lengths_angstrom": {"In1–O121": [2.33, 2.46, 2.62, 2.82, 2.85, 2.77, 2.72], "In2–P10": [2.64, 2.81, 3.19, 3.4, 3.38, 3.52, 3.55], "In2–O121": [2.74, 2.5, 2.28, 2.22, 2.19, 2.23, 2.24], "In2–H263": [1.74, 1.74, 1.72, 1.72, 1.78, 2.16, 2.22], "P10–H263": [3.27, 3.04, 2.83, 2.5, 1.96, 1.45, 1.43], "In21–H263": [4.44, 4.4, 4.24, 4.11, 3.73, 3.15, 3.05]}}, "r²SCAN": {"distance_along_it_angstrom": [0.0, 0.68, 1.37, 2.05, 2.56, 3.07, 3.47], "uncorrected_energy_eV": [0.0, 0.12, 0.13, 0.16, -0.07, -0.28, -0.3], "lengths_angstrom": {"In2–P10": [2.65, 2.79, 3.28, 3.4, 3.33, 3.52, 3.55], "In2–O121": [2.72, 2.53, 2.27, 2.23, 2.22, 2.25, 2.27], "In2–H263": [1.75, 1.73, 1.72, 1.74, 1.95, 2.15, 2.21], "P10–H263": [3.27, 2.99, 2.74, 2.18, 1.59, 1.45, 1.44], "In21–H263": [4.42, 4.42, 4.24, 3.87, 3.47, 3.15, 3.06]}}}, "hydrogen's_vibrations_in_r²SCAN": {"moving_atoms_with_all_others_held": ["H263"], "harmonic_modes_per_cm": {"start": [400, 644, 1689], "top": ["388i", 402, 1607], "end": [467, 597, 2053]}, "zero_point_energy_to_add_eV": {"barrier": {"H": -0.045, "D": -0.032}, "reverse_barrier": {"H": -0.069, "D": -0.049}, "reaction_energy": {"H": 0.024, "D": 0.017}}}, "rates": {"about": "Estimates as (kT/h) exp(−barrier/kT), with any zero-point term above, and with no entropy or tunnelling. They are for atoms that already lie as at that end, so the supply of a reactant isn't in them. A barrier under 0.15 eV has none, nor has a path with no top between its ends, or an end that is held or that lies over a dip. The isotope ratio is from the harmonic partition functions of the modes above. An error of 0.1 eV is a factor of 18 at 125 °C, and of 6 at 400 °C.", "reverse at 125 °C": {"log10_per_second": {"HSE06": 6.2, "HISS": 3.7, "r²SCAN": 8.0}, "spread_in_decades": 4.3, "rate_over_that_with_D_for_every_moving_H": 2.0}, "reverse at 400 °C": {"log10_per_second": {"HSE06": 9.2, "HISS": 7.7, "r²SCAN": 10.2}, "spread_in_decades": 2.5, "rate_over_that_with_D_for_every_moving_H": 1.6}}, "electrons_in_HSE06": {"gap of InP, eV": 1.32, "start": {"iao_charges": {"H263": -0.15, "In2": 0.63, "P10": -0.35, "In21": 0.33}, "hirshfeld_spins": {"P42": 0.03, "P43": 0.03, "P44": 0.03, "P46": 0.02}}, "top": {"iao_charges": {"H263": -0.12, "In2": 0.67, "P10": -0.29, "In21": 0.32}, "hirshfeld_spins": {"P10": 0.27, "H263": 0.05, "P28": 0.04}, "localised orbitals over the valence edge of InP": [{"eV": -0.26, "spin": "down", "filling": 0.0, "largest_shares": {"P10": 0.22, "H263": 0.06, "P28": 0.04}}]}, "end": {"iao_charges": {"H263": 0.0, "In2": 0.67, "P10": -0.2, "In21": 0.32}, "hirshfeld_spins": {"In2": 0.45, "P9": 0.16, "P10": 0.1}, "localised orbitals over the valence edge of InP": [{"eV": 0.01, "spin": "up", "filling": 1.0, "largest_shares": {"In2": 0.32, "P9": 0.17, "H263": 0.11, "P10": 0.07}}, {"eV": 1.35, "spin": "down", "filling": 0.0, "largest_shares": {"In2": 0.32, "P9": 0.14, "H263": 0.12, "P10": 0.06}}]}}, "ends_in_HSE06": {"start": [{"atom": "H263", "bonds_angstrom": {"In2": 1.739}}, {"atom": "In2", "bonds_angstrom": {"H263": 1.739, "O118": 2.133, "P9": 2.564, "P10": 2.644}, "bond_angles_degrees": [93.5, 94.0, 109.6, 113.5, 119.7, 127.0]}, {"atom": "P10", "bonds_angstrom": {"In21": 2.566, "In20": 2.571, "In2": 2.644, "In7": 2.654}, "bond_angles_degrees": [100.4, 102.1, 103.0, 111.3, 112.5, 126.7]}, {"atom": "In21", "bonds_angstrom": {"P10": 2.566, "P13": 2.571, "P29": 2.575, "P26": 2.577}, "bond_angles_degrees": [103.1, 108.1, 108.6, 108.9, 112.6, 115.3]}], "end": [{"atom": "H263", "bonds_angstrom": {"P10": 1.433}}, {"atom": "In2", "bonds_angstrom": {"O118": 2.101, "O121": 2.236, "P9": 2.594}, "bond_angles_degrees": [78.6, 86.2, 100.1]}, {"atom": "P10", "bonds_angstrom": {"H263": 1.433, "In21": 2.563, "In20": 2.653, "In7": 2.669}, "bond_angles_degrees": [95.3, 102.6, 103.0, 105.8, 110.3, 133.0]}, {"atom": "In21", "bonds_angstrom": {"P29": 2.523, "P13": 2.561, "P26": 2.562, "P10": 2.563}, "bond_angles_degrees": [104.5, 104.5, 107.9, 109.2, 114.8, 116.1]}]}, "near_atoms_in_HSE06_angstrom": {"start": {"H263": [-0.11, -0.35, 0.01], "In2": [-1.3, 0.43, 1.0], "O262": [0.47, -1.31, -2.22], "Al258": [-1.34, -1.47, -1.92], "O249": [-1.35, 0.4, -2.49], "O121": [-2.66, -1.24, -0.71], "Al142": [0.39, 0.25, -2.96], "P10": [0.47, 1.85, 2.35], "O153": [1.74, 1.24, -2.22], "O118": [-3.12, 1.34, 0.35], "O236": [-0.72, -3.26, -1.52], "In5": [2.02, -2.86, 1.21], "In7": [2.39, 2.82, 0.79], "P9": [-2.5, -1.18, 2.61], "O125": [2.04, -3.17, -0.83], "Al190": [0.98, -3.03, -2.32], "Al197": [-3.83, 0.1, -0.69], "O127": [1.7, 3.69, -0.92], "P13": [3.37, -1.12, 2.48], "In21": [1.86, 0.38, 3.92], "In1": [-3.52, -2.75, 0.84], "In20": [-0.98, 3.18, 4.0], "O126": [-5.3, -0.9, -0.13], "P26": [0.49, -1.11, 5.52], "In17": [-4.04, 0.31, 3.96], "P15": [3.27, 4.59, 2.55], "P29": [3.34, 1.75, 5.52], "In24": [4.81, 3.2, 4.03], "P28": [0.38, 4.69, 5.56]}, "top, those over 0.1 Å from the start": {"H263": [0.0, 0.0, 0.0], "In2": [-1.41, 0.38, 0.93], "O121": [-2.59, -1.15, -0.66]}, "end, those over 0.1 Å from the start": {"H263": [0.14, 1.02, 1.82], "In2": [-1.66, 0.34, 0.72], "O121": [-2.63, -1.07, -0.72], "P10": [0.88, 2.01, 2.55], "O118": [-3.43, 1.37, 0.24], "In7": [2.6, 2.94, 0.74], "Al197": [-4.02, 0.08, -0.82], "In21": [2.05, 0.33, 4.1], "In1": [-3.68, -2.91, 0.98], "P29": [3.44, 1.76, 5.64]}}, "run_times": ["r²SCAN relaxation in our DFT code (262 atoms): 101 s on 16 vCPUs (AMD EPYC).", "r²SCAN single point with a search for lower states in our DFT code, 4 runs (262 atoms): 168 to 340 s each on 16 vCPUs (AMD EPYC, Intel Xeon).", "sketches of the reaction's routes from a model of springs: 5 s on 2 vCPUs (AMD EPYC).", "searches for saddles and their ends with a learned potential, and not DFT (262 atoms): 40 s on one shared H100.", "r²SCAN single point in our DFT code, 4 runs (262 atoms): 102 to 262 s each on 16 vCPUs (AMD EPYC, AMD EPYC 9R45, Intel Xeon).", "r²SCAN relaxation of a reaction's end in our DFT code, 8 runs (262 atoms): 214 to 1,148 s each on 16 vCPUs (AMD EPYC, AMD EPYC 9R45, Intel Xeon).", "r²SCAN elastic band in our DFT code (262 atoms): 9,440 s on 32 vCPUs (Intel Xeon).", "HSE06 relaxation in our DFT code (262 atoms): 233 s on 32 vCPUs (AMD EPYC).", "HSE06 single point with a search for lower states in our DFT code (262 atoms): 54 s on one H200.", "HSE06 relaxation of a reaction's end in our DFT code, 2 runs (262 atoms): 453 to 598 s each on 32 vCPUs (AMD EPYC).", "HSE06 elastic band in our DFT code (262 atoms): 468 s on one H100.", "HSE06 single point with a search for lower states in our DFT code, 3 runs (262 atoms): 50 to 68 s each on one H100.", "HISS single point with a search for lower states in our DFT code, 3 runs (262 atoms): 62 to 84 s each on one H100.", "HISS single point with a search for lower states in our DFT code (262 atoms): 61 s on one H200.", "r²SCAN displacements of hydrogen in our DFT code, 3 runs (262 atoms): 492 to 743 s each on 16 vCPUs (AMD EPYC, Intel Xeon)."]}